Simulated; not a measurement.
{"formula": "ScInTeO6", "space_group": "P312", "property": "spin–orbit splittings at the band edges", "method": {"name": "r²SCAN with spin–orbit coupling", "program": "dft", "known_error": "In our tests on 11 semiconductors with no atom heavier than tellurium, r²SCAN's split-off energies were typically 5% under the measured ones (in Carrier and Wei, arXiv:cond-mat/0403409), while its gaps are usually too narrow, and its spin splittings have had only one test against measurement (Sakano et al., arXiv:1205.3005)."}, "notes": ["The bands, and so the gap, were made self-consistent with spin–orbit coupling, with no atom moved.", "Coordinates of k are in the reciprocal axes of the conventional cell.", "The remaining notes are on the crystal's structure and ground state.", "The gap in r²SCAN is typically 20 to 30% too narrow, by our tests."], "values": {"r²SCAN_gap_without_the_coupling_eV": 3.38, "r²SCAN_gap_with_the_coupling_eV": 3.39, "valence_top_at": "near k = (0, 0, 0.42)", "conduction_bottom_at": "Γ", "valence_spin_splitting_meV": 1, "conduction_spin_splitting_meV": 0, "conduction_spin_splitting_coefficient_α_eV_Å": "under 0.05"}, "structure": {"cell": {"a": 5.256, "c": 4.543}, "sites": [["Sc", "1a", 0, 0, 0], ["In", "1d", "1/3", "2/3", 0.5], ["Te", "1f", "2/3", "1/3", 0.5], ["O", "6l", 0.3569, 0.031, 0.7371]], "relaxed_in": "r²SCAN", "starting_structure": "a calculated one from the Alexandria database"}, "ground_state": {"method": "r²SCAN", "program": "dft", "energy_above_hull_meV_per_atom": 92, "magnetic_order": "none"}, "notes_on_the_results": {"notes": ["Without the coupling, neither edge is a threefold level that lies clear of the other bands, so no split-off energy is given.", "Spins at the valence edge: the band's two branches lie 1.4 meV apart. The edge lies 0.115 Å⁻¹ from A, where time reversal makes them meet, and 32 meV higher than the band there. That is more than the splitting, so the edge has been moved by something else, and no linear coefficient describes it.", "Spins at the conduction edge: the band's two branches lie within 1 meV of each other. Near Γ they have no splitting that is linear in k, or one with a coefficient under 0.05 eV Å."]}, "run_times": {"this_property": ["r²SCAN+SOC single point with band energies (9 atoms, 96 k-points, with a search for the band edges over many further k-points): 10 s on 16 vCPUs (AMD EPYC)."]}}